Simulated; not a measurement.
{"formula": "CuPdO2", "space_group": "Pmmm", "property": "optical response and colour of a metal", "method": {"name": "r²SCAN+U (U = 3 eV on Cu)", "program": "dft", "known_error": "In our tests on 21 metals, its reflectance near 633 nm missed the measured one by 4 percentage points in the median, but by 19 to 28 in copper, TiN and AuAl₂, and in an earlier test by 38 in VN."}, "notes": ["The spectrum is that of independent particles, without local fields or spin–orbit coupling. The free electrons' damping isn't calculated, but taken as 0.1 eV. The transitions between bands are smeared by 0.1 eV, and their lifetimes, which would smooth peaks and dips, are left out.", "A reflectance is a flat surface's at normal incidence, and the colour is that of its mirror reflection in daylight. They and ε are means over polarisations. The film is free-standing and has that mean ε, and the sunlight is AM1.5G. The sphere is far smaller than the wavelength, and a value for a range is a mean over photon energy. The dip is the lowest clear local minimum from 390 to 750 nm, and its place is only rough.", "r²SCAN+U puts the filled d bands of Cu too high, so any transitions from them begin too low, in a true metal by some tenths of an eV. These are the figures of the magnetic order that is given, and can change much with that order. The plasma energy and colour can be far off if the moments are false.", "The remaining notes are on the crystal's structure and ground state.", "r²SCAN+U can choose the wrong magnetic order, or give one to a crystal that really has none."], "caution": "Some of these results are doubtful; see the notes after them.", "values": {"unscreened_plasma_energy_of_free_electrons_eV": null, "polarisation_of_plasmon_and_onset": "none, as they are those of the mean ε", "lowest_plasmon_eV": null, "interband_onset_eV": 0.87, "reflectance_percent": {"450 nm": 24, "550 nm": 34, "633 nm": 35, "650 nm": 35}, "permittivity_at_633_nm": {"ε1": 5.8, "ε2": 9.7}, "dip_in_reflectance": {"wavelength_nm": 390, "reflectance_percent": 17}, "interband_ε2": {"0.5 eV": 0.18, "0.75 eV": 0.48, "1 eV": 2.1, "1.25 eV": 1.7, "1.5 eV": 9.9, "2 eV": 9.6, "3 eV": 3.0, "5 eV": 7.7}, "colour_CIELAB": {"L*": 64, "a*": -1, "b*": 13, "C*": 13}, "sunlight_absorbed_by_an_opaque_piece_percent": 69, "daylight_through_a_10_nm_film_percent": 49, "width_of_hyperbolic_range_eV": 0.0, "absorption_of_a_small_sphere_in_water_um2_per_um3": {"400 to 700 nm": 17, "700 to 1350 nm": 2.7}, "mean_interband_ε2_from_800_to_2500_nm": 2.5}, "structure": {"cell": {"a": 2.956, "b": 3.015, "c": 5.253}, "sites": [["Cu", "1a", 0, 0, 0], ["Pd", "1h", 0.5, 0.5, 0.5], ["O", "2s", 0.5, 0, 0.2409]], "relaxed_in": "r²SCAN+U (U = 3 eV on Cu)", "starting_structure": "a calculated one from the Open Quantum Materials Database"}, "ground_state": {"method": "r²SCAN+U", "program": "dft", "energy_above_hull_meV_per_atom": 60, "magnetic_order": "antiferromagnetic"}, "notes_on_the_results": {"notes": ["In this method it is a semimetal, whose few free carriers depend on how the Fermi level is smeared. Their plasma energy comes out about 1.4 eV (1.5 along a, 1.3 along b and 1.4 along c), which is too rough to count as a value, and the plasmon gets none either.", "Up to 8 eV, the mean ε₂ of the transitions between bands has local peaks of 12 at 1.7 eV and 7.7 at 5.1 eV. It first reaches 1 at 0.87 eV.", "At 633 nm, by axis, ε is 2.8 + 8.0i along a, 8.0 + 4.1i along b and 6.6 + 17i along c. Depending on the polarisation, it reflects 33% along a, 26% along b and 46% along c, a contrast of 20 points.", "Between 0.5 and 5 eV, a small sphere of it in water absorbs with its most prominent peak at 2.77 eV, where its cross-section for each volume is 23 μm² per μm³ and ε is −0.54 + 4.9i for the polarisation that absorbs most. By 5 eV that cross-section has risen further, to 37. The sphere's plasmon needs ε₁ near −3.5 and a small ε₂.", "From 6.78 eV to 8 eV, the highest that is looked at, ε₁ is negative for one polarisation and positive for another, and that is the widest of several such stretches. But to count as hyperbolic it has to be larger in size than ε₂ in both, and no such range is 0.05 eV wide. Within that stretch it comes nearest at 7.82 eV, where ε is 0.81 + 2.9i along a, −1.6 + 6.1i along b and −0.88 + 3.1i along c.", "The remaining notes are on the crystal's structure and ground state.", "The crystal lies 60 meV per atom above another structure of this formula, one from the Materials Project in space group Pmna.", "The crystal comes out as a metal with its U, which suits insulators: a U favours moments, and an order of charges or orbitals that would open a gap can be missed."]}, "run_times": {"this_property": ["r²SCAN+U single point with independent-particle optics (8 atoms, 2,304 k-points, 576-point k-mesh for the optics, 91 bands, k·p interpolation between the k-points, spin-polarised): 1.9 min on 16 vCPUs (Intel Xeon)."]}}